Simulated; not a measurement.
{"formula": "PdF2", "space_group": "P4_2/mnm", "property": "relaxed structure and formation energy", "method": {"name": "r²SCAN", "program": "dft", "known_error": "On oxides and halides in our tests, it missed measured formation enthalpies by 0.07 eV per atom and volumes by 1% on average. Its competing phases and elements may have used any of our builds. Put on one zero, their energies agreed within 0.13 meV per atom in nine of ten, but about one magnetic run in fifty ended in another state."}, "notes": ["The hull is built from a list of measured and predicted phases of these elements, in the same method. Most of those were relaxed by a learned potential and then loosely by DFT, which in a few left the potential's cell as it was.", "In our tests the cohesive energies of 22 transition metals missed by 0.4 eV per atom on average, and a compound carries its elements' errors in proportion.", "The formation energy is relative to fcc Pd (ferromagnetic in r²SCAN, unlike the real metal; the moments lower that metal by about 10 meV per Pd atom) and F₂ molecules.", "r²SCAN can choose the wrong magnetic order, or give one to a crystal that really has none."], "caution": "Some of these results are doubtful; see the notes after them.", "structure": {"cell": {"a": 5.017, "c": 3.348}, "sites": [["Pd", "2a", 0, 0, 0], ["F", "4f", 0.303, 0.303, 0]], "relaxed_in": "r²SCAN", "before_relaxation": {"source": "a measured one from the Crystallography Open Database", "space_group": "P4_2/mnm", "cell": {"a": 4.956, "c": 3.389}, "sites": [["Pd", "2a", 0, 0, 0], ["F", "4f", 0.31, 0.31, 0]]}}, "values": {"formation_energy_eV_per_atom": -1.41, "energy_above_hull_meV_per_atom": 0, "cohesive_energy_eV_per_atom": 3.36, "band_gap_eV": 1.45, "gap_is_direct": true, "least_direct_gap_eV": 1.45, "density_g_per_cm3": 5.69, "volume_Å3_per_atom": 14.04, "magnetic_order": "antiferromagnetic", "kind_of_order_is_decided_in_this_method": true, "net_moment_μB_per_formula_unit": 0.0, "dimensions_of_bonding": 3, "is_polar": false, "nearest_neighbours_Å": {"Pd–F": 2.15}, "neighbours": {"Pd": "6 F (2 at 2.15 and 4 at 2.18 Å) [PdF₆ octahedron, angles 80 to 100°]", "F": "3 Pd (1 at 2.15 and 2 at 2.18 Å)"}, "shortest_distances_of_other_pairs_Å": {"Pd–Pd": 3.35}, "lowest_mixture_of_other_formulas": [{"formula": "PdF3", "space_group": "R-3", "share_of_atoms": 0.889, "formation_energy_eV_per_atom": -1.483, "structure_is_from": "our own calculations"}, {"formula": "Pd", "share_of_atoms": 0.111}], "energy_above_that_mixture_meV_per_atom": -92}, "measured": ["Measured at an unlisted temperature: a = 4.956 Å and c = 3.389 Å (Bartlett and Maitland, Acta Crystallographica 11, 747, 1958; COD 2310524). The relaxed volume is 1.2% larger. In the measured cell, the relaxed fractional coordinates put every atom within 0.05 Å of its measured place.", "The measured enthalpy of formation is −1.71 eV per atom, at 298 K, by solution calorimetry, taken here to be of the form with space group P4_2/mnm (Hopkins and Nelson, Journal of the Chemical Society, Dalton Transactions, 1984).", "A measured enthalpy of formation is usually for about 298 K, and from the elements in their standard states. It includes zero-point motion and the heat that the compound and its elements take up from 0 K, which a calculated formation energy leaves out.", "Measured on PdF2 (phase not stated): cohesive energy 3.46 eV per atom (heats of formation).", "Measured: density 5.8 g/cm³ (tetragonal).", "Measured: formation enthalpy -495 kJ/mol (at 298 K, by solution calorimetry).", "Measured: formation enthalpy -495 kJ/mol, or -1.71 eV per atom (at 298 K, by solution calorimetry).", "Measured: volume 13.87 Å³/atom (diffraction).", "Measured: volume 13.64 Å³/atom (diffraction)."], "notes_on_the_results": {"notes": ["DFT reaches this structure both by itself and after a learned potential has taken the relaxation's first steps. No distortion of lower symmetry was looked for, except any that an order of spins or orbitals brings, so the crystal may be unstable against one.", "Through its 6 F, Pd shares edges with 2 Pd, and corners with 8 Pd (Pd–F–Pd 130°).", "Another structure of this formula, a measured one (COD 1008246) in space group Pa-3, lies 2 meV per atom below the crystal, which counts as a tie, and its volume is about 10% smaller.", "The band gap is direct, at M. The valence bands are as high at Γ, to within 0.01 eV.", "Without a U, the gap in r²SCAN of a compound with moments on an open d shell can be several times too narrow."]}, "run_times": {"relaxation_and_ground_state": ["r²SCAN single point, 17 runs: from 7 s (6 atoms, 192 k-points, light settings) to 21 s (24 atoms, 64 k-points, spin-polarised, light settings) on 4 vCPUs (AMD EPYC), summing to 3.2 min.", "r²SCAN single point (24 atoms, 96 k-points, spin-polarised, light settings): 11 s on 16 vCPUs (AMD EPYC).", "r²SCAN relaxation, 4 runs (spin-polarised): from 12 s (6 atoms, 175 k-points, 4 steps) to 15 s (6 atoms, 448 k-points, 6 steps) on 4 vCPUs (AMD EPYC), summing to 54 s.", "r²SCAN single point with band energies, 3 runs (6 atoms, 432 k-points, spin-polarised): from 13 s (bands at 13 k-points) to 18 s (bands at 138 k-points) on 4 vCPUs (AMD EPYC), summing to 45 s.", "Together these used 23 vCPU-minutes."]}}